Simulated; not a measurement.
{"formula": "Ag3PSe4", "space_group": "Pmn2_1", "property": "lattice thermal conductivity", "of": {"temperature_K": 600}, "method": {"name": "the phonons' Boltzmann equation with three-phonon, four-phonon and isotope scattering, and wave-like tunnelling between branches, on forces from r²SCAN", "program": "The DFT code, phono3py 4.13 and FourPhonon 1.3, with our own scripts for the force constants", "known_error": "In our tests near 300 K, some in PBEsol, crystals that were too anharmonic for this method or had imaginary modes came out at 0.3 to 4 times the measured value."}, "notes": ["The crystal is taken as perfectly ordered, and any mixing of its elements on one kind of site, as in a solid solution, would usually lower the conductivity, and greatly if their masses differ widely.", "An element's sites are numbered in the order in which the structure lists them.", "Wavevectors q are in the reciprocal axes of the conventional cell.", "The remaining notes are on the crystal's structure and ground state.", "r²SCAN puts Cu's and Ag's filled d levels too high, so such a compound's gap is typically 0.6 to 1.1 eV too narrow, and can close."], "caution": "Some of these results are doubtful; see the notes after them.", "values": {"conductivity_W_per_m_K": null}, "structure": {"cell": {"a": 7.959, "b": 7.343, "c": 6.674}, "sites": [["Ag", "2a", 0, 0.1622, 0], ["Ag", "4b", 0.2045, 0.2793, 0.3778], ["P", "2a", 0, 0.7984, 0.4077], ["Se", "2a", 0, 0.0645, 0.5694], ["Se", "2a", 0, 0.8105, 0.0744], ["Se", "4b", 0.2252, 0.6372, 0.5032]], "relaxed_in": "r²SCAN", "starting_structure": "a calculated one from the Materials Project"}, "ground_state": {"method": "r²SCAN", "program": "dft", "energy_above_hull_meV_per_atom": 2, "magnetic_order": "none"}, "notes_on_the_results": {"notes": ["The conductivity isn't settled, since in displacements as large as thermal motion's at 600 K the cubic forces are 32.7% of the harmonic ones, and we trust force constants of the lattice at rest only up to 30%. The fitted force constants give no imaginary phonon.", "Its phonons' widths are on average 42.4% of their frequencies, counting none as over 100%, where we trust this perturbation theory only up to 8%. Without four-phonon scattering, whose calculated rates are unsure once they are so high, the mean width would be 19.6%. The solution itself came to 0.27 W/(m K), as a mean over directions. That and the figures below may be far off, and count as no values. In our tests, crystals that were too anharmonic mostly came out at 0.4 to 0.9 times their measured conductivities, but CuI at 4 times. The force constants were fitted to the forces in 86 randomly displaced supercells, with Born charges found by perturbation theory with r²SCAN.", "By direction, the solution came to 0.29 W/(m K) along a, 0.26 along b and 0.25 along c.", "The heat capacity is 1.67 MJ/(m³ K). In displacements as large as classical thermal motion's, the cubic forces are 33% of the harmonic ones. The strongest bonds set that figure, which says little of a loosely held atom. Over all the modes, most of which carry little heat, the phonons' widths are on average 42.4% of their frequencies, and would be 19.6% without four-phonon scattering. Four-phonon collisions make 44% of the scattering of those that carry the heat.", "Half of the heat is carried by phonons below 21 cm⁻¹, and nine tenths below 378, in a spectrum that reaches 419 and whose widest gap runs from 219 to 374. Half is carried by free paths of over 1.0 nm, in modes that hold 0.42% of the heat capacity. Half is carried by phonons that are faster than 1.1 km/s, and half by those that live longer than 0.76 ps. These medians follow whichever modes still carry the heat, so more scattering can raise them.", "By frequency, in steps of 50 cm⁻¹ from zero, the shares of the heat are 71, 5, 9, 5, 0, 0, 0 and 6%, with 5% above 400. By branch, counted from the lowest at each wavevector, the first 6 carry 25, 25, 4, 9, 3 and 1%, and the other 42 together 33%.", "These are the 8 modes with the largest shares of the heat on this mesh of 441 wavevectors, each with its number of equivalent wavevectors, its frequency, speed and lifetime, and their joint share: branch 4 at q = (0, 1/7, 0), ×2, 22 cm⁻¹, 3.1 km/s, 2.1 ps, 5.9%; branch 1 at q = (1/7, 0, 0), ×2, 8 cm⁻¹, 1.4 km/s, 12 ps, 5.8%; branch 2 at q = (0, 0, 1/9), ×2, 8 cm⁻¹, 1.5 km/s, 9.8 ps, 4.7%; branch 1 at q = (1/7, 0, 1/9), ×4, 11 cm⁻¹, 1.4 km/s, 3.8 ps, 3.0%; branch 2 at q = (1/7, 0, 1/9), ×4, 14 cm⁻¹, 1.6 km/s, 2.9 ps, 3.0%; branch 2 at q = (0, 1/7, 0), ×2, 9 cm⁻¹, 1.4 km/s, 5.3 ps, 2.9%; branch 1 at q = (1/7, 1/7, 0), ×4, 12 cm⁻¹, 1.2 km/s, 4.2 ps, 2.7%; branch 2 at q = (1/7, 1/7, 1/9), ×8, 16 cm⁻¹, 1.3 km/s, 1.9 ps, 2.5%. The modes nearest Γ also stand for the longer waves that the mesh misses, so their shares, and those of the lowest frequencies, depend on the mesh. The four-phonon rates are sampled at random, so the lifetime and share of a mode that is scattered mostly that way can be far off.", "It would be 17% higher without four-phonon scattering, the same with one isotope of each element, and the same by relaxation times, which treat every collision as resisting the flow. Tunnelling between modes gives 87% of it, or 0.23 W/(m K), which is left out of the shares of the heat above. Our own correction for the longest sound waves, which phono3py's mesh samples poorly, gives 2% of the conductivity. In grains of 100 nm, whose walls scatter every phonon, it is 0.27 W/(m K), or 100% as much. Of the heat in those grains, tunnelling aside, half is carried below 22 cm⁻¹ and nine tenths below 380, and the lowest three branches carry 53%. With the bulk crystal's tunnelling, the conductivity within such a grain is 0.29 W/(m K) along a, 0.26 along b and 0.25 along c. Tunnelling isn't calculated again for the mean values without four-phonon scattering, with one isotope of each element and in grains, but is held at 0.23 W/(m K).", "By the fitted force constants, the lowest optical mode at Γ is 18 cm⁻¹, with 52% of its kinetic energy on Se (43% on Se3) and 46% on Ag (34% on Ag1 and 12% on Ag2); and the lowest mode of the waves that double the cell, at q = (0, 1/2, 0), is 18 cm⁻¹, moving the atoms mostly along a, with 51% of its kinetic energy on Ag (42% on Ag1) and 45% on Se (42% on Se3). Under 40 cm⁻¹ the fit can be off by tens of cm⁻¹, and can hide a weak instability.", "At 600 K its phonons are strongly damped. Heat then also shifts their frequencies, which is left out, and can change the value by a third or more.", "A separate calculation of its harmonic spectrum, by frozen waves, found no imaginary mode at its own wavevectors.", "The remaining notes are on the crystal's structure and ground state.", "The crystal's relaxation moved far from the starting structure."]}, "run_times": {"this_property": ["Drawing of randomly displaced supercells: 2 s on 4 vCPUs (Intel Xeon).", "r²SCAN single point, 90 runs: from 13 s (64 atoms, 3 k-points) to 65 s (80 atoms, 12 k-points) on 16 vCPUs, summing to 43 min.", "r²SCAN DFPT permittivity and Born charges with their ground state (16 atoms, 72 k-points, 252-point k-mesh for the density and further k-points of its own for the field's response): 3.0 min on 16 vCPUs (AMD EPYC).", "phono3py and FourPhonon, phonon Boltzmann transport with three-phonon scattering and randomly sampled four-phonon processes, after a fit of force constants to given forces (16 atoms, 441 three-phonon q-points): 3.6 min on 16 vCPUs (AMD EPYC).", "Together these used 13 vCPU-hours."]}}